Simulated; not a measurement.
{"formula": "Cs2CoSiO4", "space_group": "Cmc2_1", "property": "lattice thermal conductivity", "of": {"temperature_K": 600}, "method": {"name": "the phonons' Boltzmann equation with three-phonon, four-phonon and isotope scattering but none by spins, and wave-like tunnelling between branches, on forces from r²SCAN+U", "program": "The DFT code, phono3py 4.13 and FourPhonon 1.3, with our own scripts for the force constants", "known_error": "In our tests near 300 K, some in PBEsol, crystals that were too anharmonic for this method or had imaginary modes came out at 0.3 to 4 times the measured value."}, "notes": ["An element's sites are numbered in the order in which the structure lists them.", "Wavevectors q are in the reciprocal axes of the conventional cell. After ≡ comes the shortest equivalent one.", "The remaining notes are on the crystal's structure and ground state.", "In our tests on oxides, the gap in r²SCAN with a U missed measured ones by 0.5 eV on average, and was about as often too wide as too narrow.", "r²SCAN+U can choose the wrong magnetic order, or give one to a crystal that really has none."], "caution": "Some of these results are doubtful; see the notes after them.", "values": {"conductivity_W_per_m_K": null}, "structure": {"cell": {"a": 5.84, "b": 12.488, "c": 8.148}, "sites": [["Cs", "4a", 0, 0.0742, 0], ["Cs", "4a", 0, 0.4068, 0.8536], ["Co", "4a", 0, 0.2069, 0.5788], ["Si", "4a", 0, 0.3025, 0.2929], ["O", "4a", 0, 0.1731, 0.3347], ["O", "4a", 0, 0.3554, 0.479], ["O", "8b", 0.2277, 0.3408, 0.1925]], "relaxed_in": "r²SCAN+U (U = 2.3 eV on Co)", "starting_structure": "a measured one from the Crystallography Open Database"}, "ground_state": {"method": "r²SCAN+U", "program": "dft", "energy_above_hull_meV_per_atom": 0, "magnetic_order": "antiferromagnetic"}, "notes_on_the_results": {"notes": ["The conductivity isn't settled, since at 600 K the calculated widths of its phonons are on average 8.7% of their frequencies, and we trust this perturbation theory only up to 8%. Without four-phonon scattering, whose calculated rates are unsure once they are so high, the mean width would be 5.5%. The fitted force constants give no imaginary phonon.", "The solution itself came to 0.76 W/(m K), as a mean over directions. That and the figures below may be far off, and count as no values. In our tests, crystals that were too anharmonic mostly came out at 0.4 to 0.9 times their measured conductivities, but CuI at 4 times. The force constants were fitted to the forces in 46 randomly displaced supercells, with Born charges found by perturbation theory with PBEsol+U, on the crystal as relaxed in that, with a U of 3.32 eV on Co.", "By direction, the solution came to 1.10 W/(m K) along a, 0.46 along b and 0.74 along c.", "The forces are those of the antiferromagnetic state that was calculated, at 0 K. Its spins or orbitals then have less symmetry than the crystal, so the fit averages the force constants over their domains, and misses the harmonic forces by 0.3%. Heat that the spins carry is left out, and so is their scattering of phonons. That scattering would lower the lattice's part, above all where the spins are disordered. In our test at 300 K, MnF₂, MnO and MnTe, and NiO and Fe₂O₃ with a U, came out at 0.7 to 1.4 times their measured conductivities, but Cr₂O₃ at 3.4 times.", "The heat capacity is 2.05 MJ/(m³ K). In displacements as large as classical thermal motion's, the cubic forces are 24% of the harmonic ones. The strongest bonds set that figure, which says little of a loosely held atom. Over all the modes, most of which carry little heat, the phonons' widths are on average 8.7% of their frequencies, and would be 5.5% without four-phonon scattering. Four-phonon collisions make 27% of the scattering of those that carry the heat.", "Half of the heat is carried by phonons below 36 cm⁻¹, and nine tenths below 233, in a spectrum that reaches 972 and whose widest gap runs from 567 to 823. Half is carried by free paths of over 5.0 nm, in modes that hold 1.3% of the heat capacity. Half is carried by phonons that are faster than 1.7 km/s, and half by those that live longer than 2.8 ps. These medians follow whichever modes still carry the heat, so more scattering can raise them. Those figures are of the mean over directions. In the worst one, half of the heat is carried by modes that hold 0.29% of the heat capacity, and the carriers' velocities have a median component that way of 1.2 km/s, and their lifetimes a median of 4.1 ps. In the best, those are 1.3%, 1.5 km/s and 2.4 ps.", "By frequency, in steps of 50 cm⁻¹ from zero, the shares of the heat are 67, 12, 3, 4, 6, 3, 0 and 1%, with 4% above 400. By branch, counted from the lowest at each wavevector, the first 6 carry 26, 22, 17, 2, 1 and 1%, and the other 42 together 31%.", "These are the 8 modes with the largest shares of the heat on this mesh of 378 wavevectors, each with its number of equivalent wavevectors, its frequency, speed and lifetime, and their joint share: branch 3 at q = (1/9, 0, 0), ×2, 29 cm⁻¹, 4.1 km/s, 8.0 ps, 3.4%; branch 3 at q = (1/9, 0, 1/7), ×4, 32 cm⁻¹, 3.4 km/s, 5.6 ps, 2.8%; branch 3 at q = (1/9, 1/3, 1/7), ×8, 39 cm⁻¹, 2.7 km/s, 2.9 ps, 2.0%; branch 3 at q = (0, 1/3, 0), ×2, 27 cm⁻¹, 2.9 km/s, 6.0 ps, 1.9%; branch 3 at q = (1/9, 1/3, 0), ×4, 37 cm⁻¹, 3.2 km/s, 3.4 ps, 1.9%; branch 2 at q = (1/9, 0, 0), ×2, 11 cm⁻¹, 1.7 km/s, 27 ps, 1.9%; branch 2 at q = (1/9, 1/3, 1/7), ×8, 25 cm⁻¹, 2.0 km/s, 5.1 ps, 1.9%; branch 1 at q = (0, 1/3, 1/7), ×4, 18 cm⁻¹, 1.7 km/s, 11 ps, 1.8%. The modes nearest Γ also stand for the longer waves that the mesh misses, so their shares, and those of the lowest frequencies, depend on the mesh. The four-phonon rates are sampled at random, so the lifetime and share of a mode that is scattered mostly that way can be far off.", "It would be 27% higher without four-phonon scattering, the same with one isotope of each element, and 1% lower by relaxation times, which treat every collision as resisting the flow. Tunnelling between modes gives 38% of it, or 0.29 W/(m K), which is left out of the shares of the heat above. Our own correction for the longest sound waves, which phono3py's mesh samples poorly, gives 8% of the conductivity. In grains of 100 nm, whose walls scatter every phonon, it is 0.72 W/(m K), or 95% as much. That includes 0.29 W/(m K) of tunnelling, which was calculated again with the walls' scattering added to the modes' widths. Of the heat in those grains, tunnelling aside, half is carried below 38 cm⁻¹ and nine tenths below 245, and the lowest three branches carry 62%. With tunnelling, the conductivity within such a grain is 1.03 W/(m K) along a, 0.43 along b and 0.70 along c. Tunnelling isn't calculated again for the mean values without four-phonon scattering and with one isotope of each element, but is held at 0.29 W/(m K).", "By the fitted force constants, the lowest optical mode at Γ is 50 cm⁻¹, moving the atoms mostly along a, with 81% of its kinetic energy on Cs (61% on Cs2 and 21% on Cs1) and 14% on O; and the lowest mode of the waves that double the cell, at the zone-boundary point q = (1, 0, 0) ≡ (0, 1, 0), is 20 cm⁻¹, moving the atoms mostly along c, with 65% of its kinetic energy on Cs (33% on Cs2 and 32% on Cs1), 15% on O and 14% on Co. Under 40 cm⁻¹ the fit can be off by tens of cm⁻¹, and can hide a weak instability. A mode can be low because its atoms are heavy, so these shares needn't show which atom is held most loosely.", "At 600 K its phonons are strongly damped. Heat then also shifts their frequencies, which is left out, and can change the value by a third or more.", "A separate calculation of its harmonic spectrum, by frozen waves, found no imaginary mode at its own wavevectors."]}, "run_times": {"this_property": ["Drawing of randomly displaced supercells: 2 s on 4 vCPUs (AMD EPYC).", "r²SCAN+U single point, 50 runs (spin-polarised): from 27 s (96 atoms, 2 k-points) to 3.9 min (160 atoms, 6 k-points) on 16 vCPUs (AMD EPYC), summing to 65 min.", "PBEsol+U single point, 3 runs (32 atoms, spin-polarised): from 17 s (24 k-points) to 32 s (72 k-points) on 16 vCPUs (AMD EPYC), summing to 69 s.", "PBEsol+U search for the lowest filling of the orbitals (32 atoms, 6 k-points, spin-polarised, light settings): 82 s on 4 vCPUs (AMD EPYC).", "PBEsol+U relaxation (32 atoms, 24 k-points, spin-polarised, 6 steps): 38 s on 16 vCPUs (AMD EPYC).", "PBEsol+U single point with band energies, 2 runs (32 atoms, 72 k-points, spin-polarised): 42 s (bands at 27 k-points) and 88 s (bands at 69 k-points) on 16 vCPUs (AMD EPYC).", "PBEsol+U DFPT permittivity and Born charges with their ground state (32 atoms, 24 k-points, further k-points of its own for the field's response, spin-polarised): 1.7 min on 16 vCPUs (AMD EPYC).", "phono3py and FourPhonon, phonon Boltzmann transport with three-phonon scattering and randomly sampled four-phonon processes, after a fit of force constants to given forces (16 atoms, 378 three-phonon q-points): 3.1 min on 16 vCPUs (AMD EPYC).", "Together these used 20 vCPU-hours."]}}